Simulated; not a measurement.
{"formula": "MnFe2Co3Sn6", "space_group": "P2/m", "property": "magnetic ground state among collinear orders", "method": {"name": "r²SCAN", "program": "dft", "known_error": "On metals of V to Ni other than oxides and halides in our tests, it told rightly whether a magnet has a net moment or is an antiferromagnet in 82 of 96, made strong magnets' net moments 14% too large on average, and gave moments to 13 of 22 that have no magnetic order. Its competing phases and elements may have used any of our builds. Put on one zero, their energies agreed within 0.13 meV per atom in nine of ten, but about one magnetic run in fifty ended in another state."}, "notes": ["The moments are spins alone, and a site's is that within a sphere whose radius is about 0.4 of its atom's shortest bond.", "A label such as Fe1 counts that element's sites, in the structure's order.", "The values with spin–orbit coupling rest on a further run, with no atom moved and the spins started along c. All the others leave it out.", "r²SCAN puts the magnetic metals Cr, Fe and Co too low in energy beside many of their compounds, so one that has been made can seem unstable, most of all where that element is among its competing phases. r²SCAN puts grey tin, the reference for Sn, about 0.1 eV per atom too far below white tin, the metal (against the real difference in Mehl et al., arXiv:2010.07168). So a metal's formation energy can be about 0.1 eV too high for each Sn atom, as our fit to measured intermetallics also finds, with a wide scatter. That changes its energy above the hull only where elemental Sn is a competing phase.", "Plain r²SCAN's moments in the antiferromagnetic metals that we tested were about right where the measured ones are large, but 1 to 2 μB too high where those are about 2 μB or less. Plain r²SCAN also gives moments, small or large, to many metals that have no magnetic order."], "caution": "Some of these results are doubtful; see the notes after them.", "structure": {"cell": {"a": 5.265, "b": 4.438, "c": 9.274, "beta": 89.17}, "sites": [["Mn", "1a", 0, 0, 0], ["Fe", "1d", 0.5, 0, 0], ["Fe", "1g", 0.5, 0, 0.5], ["Co", "1c", 0, 0, 0.5], ["Co", "2m", 0.2512, 0, 0.2384], ["Sn", "2m", 0.2468, 0, 0.7436], ["Sn", "2n", 0.2509, 0.5, 0.4107], ["Sn", "2n", 0.2491, 0.5, 0.0831]], "relaxed_in": "r²SCAN", "starting_structure": "a calculated one, made by putting other elements into a structure from the Materials Project or the Crystallography Open Database and relaxing it with the learned potential PET-OMat"}, "values": {"magnetic_order": "antiferromagnetic", "kind_of_order_is_decided_in_this_method": true, "net_moment_μB_per_formula_unit": 0.0, "site_moments_μB": {"Mn": [3.22, -3.22], "Fe1": [2.72, -2.72], "Fe2": [2.61, -2.61], "Co1": [1.37, -1.37], "Co2": [1.41, -1.41]}, "with_spin_orbit": {"sizes_of_spin_moments_μB": {"Mn": 3.22, "Fe": {"from": 2.61, "to": 2.73}, "Co": 1.4}}, "without_it_on_the_same_k_points": {"sizes_of_spin_moments_μB": {"Mn": 3.22, "Fe": {"from": 2.61, "to": 2.73}, "Co": 1.4}}, "list_of_orders": [{"order": "parallel spins", "energy_meV_per_magnetic_atom": 0}, {"order": "spins opposed in none of the Co2–Fe1 pairs at 2.61 Å, none of the Co2–Fe2 pairs at 2.62 Å, none of the Co1–Fe2 pairs at 2.64 Å and all of the Mn–Mn pairs at 4.46 Å", "energy_meV_per_magnetic_atom": 3.3}, {"order": "spins opposed in none of the Co2–Fe1 pairs at 2.61 Å, none of the Co2–Fe2 pairs at 2.62 Å, all of the Co1–Fe2 pairs at 2.64 Å and all of the Mn–Mn pairs at 4.46 Å", "energy_meV_per_magnetic_atom": 12.2}, {"order": "the ground state's order (spins opposed in none of the Co2–Fe1 pairs at 2.61 Å, all of the Co2–Fe2 pairs at 2.62 Å, none of the Co1–Fe2 pairs at 2.64 Å and all of the Mn–Mn pairs at 4.46 Å)", "energy_meV_per_magnetic_atom": 12.8}, {"order": "spins opposed in all of the Co2–Fe1 pairs at 2.61 Å, none of the Co2–Fe2 pairs at 2.62 Å, none of the Co1–Fe2 pairs at 2.64 Å and all of the Mn–Mn pairs at 4.46 Å (1.0 μB on Co)", "energy_meV_per_magnetic_atom": 23}]}, "ground_state": {"method": "r²SCAN", "program": "dft", "energy_above_hull_meV_per_atom": 159}, "notes_on_the_results": {"notes": ["By their coarse meshes of k-points, the list's energies can be several meV off.", "Spins are parallel out to 2.63 Å, and opposed in all of the Co1–Co2 pairs at 2.75 Å and in all of the Co2–Fe2 pairs at 2.77 Å.", "This is the lowest state found from 31 collinear starts. The list's distances and energies, per Mn or Fe or Co atom, are from rougher runs with fewer k-points, on the structure relaxed from parallel spins. With the two compared states relaxed and with the full k-points, this state lies 10.3 meV per Mn or Fe or Co atom below parallel spins. The list leaves out further states, from +26 up.", "This order ends lower than in the list, after a relaxation that strains the crystal by up to 2.2% and shifts atoms by up to 0.11 Å."]}}